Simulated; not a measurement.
{"formula": "LiSrSb", "space_group": "Pnma", "property": "electric field gradients and quadrupole couplings", "method": {"name": "r²SCAN+rVV10", "program": "dft", "known_error": "In our tests on 74 crystals, 83 quadrupole couplings of various elements lay typically 10% from the measured ones, and within 25% four times in five, though small ones can be far off."}, "notes": ["The gradients are for atoms at rest. Vzz is the tensor's principal value of largest size. A coupling is the size of eQVzz/h, for the isotope's tabulated quadrupole moment Q (Stone, IAEA, INDC(NDS)-0833, 2021).", "Spin–orbit coupling is left out, which can move the gradients at and beside Sb. In our tests it moved some heavy elements' by next to nothing, and Bi's in Bi₂Se₃ by over half.", "The remaining notes are on the crystal's structure and ground state.", "Without spin–orbit coupling, a narrow gap in r²SCAN+rVV10 of a compound of Sb, Te, Hg or Tl can be too wide as well as too narrow.", "With spin–orbit coupling a gap in r²SCAN+rVV10 is usually too narrow, so it needn't be nearer the real one than the gap without."], "values": {"sites": {"Li": {"Vzz_1e21_V_per_m2": 0.045, "asymmetry": 0.66, "isotope": "7Li", "quadrupole_coupling_size_MHz": 0.043, "highest_NQR_line_MHz": 0.023}, "Sr": {"Vzz_1e21_V_per_m2": 1.89, "asymmetry": 0.26, "isotope": "87Sr", "quadrupole_coupling_size_MHz": 14.0, "highest_NQR_line_MHz": 2.31}, "Sb": {"Vzz_1e21_V_per_m2": 4.2, "asymmetry": 0.32, "Vzz_axis": "at 60° to its shortest bond (to Li)", "isotope": "121Sb", "quadrupole_coupling_size_MHz": 55.2, "highest_NQR_line_MHz": 16.2}}}, "structure": {"cell": {"a": 8.026, "b": 4.814, "c": 8.43}, "sites": [["Li", "4c", 0.1588, 0.25, 0.0757], ["Sr", "4c", 0.0033, 0.25, 0.7079], ["Sb", "4c", 0.2767, 0.25, 0.4067]], "relaxed_in": "r²SCAN+rVV10", "starting_structure": "a measured one from the Crystallography Open Database"}, "ground_state": {"method": "r²SCAN+rVV10", "program": "dft", "energy_above_hull_meV_per_atom": 0, "magnetic_order": "none"}, "notes_on_the_results": {"notes": ["By Löwdin's projections, Sb's p orbital along the axis of Vzz holds 1.42 electrons, and the two across it 1.44 each on average. These counts move charge from anions to cations, so they compare only between sites with like neighbours, and to about 0.03 electron. In our tests an imbalance of under 0.2 electron followed the gradient poorly."]}, "run_times": {"this_property": ["r²SCAN+rVV10 single point with electric field gradients (12 atoms, 128 k-points): 18 s on 4 vCPUs (AMD EPYC).", "r²SCAN+rVV10 single point (12 atoms, 128 k-points): 31 s on 4 vCPUs (AMD EPYC).", "Together these used 3.3 vCPU-minutes."]}}